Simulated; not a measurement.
{"formula": "ScIr2Si2", "space_group": "I4/mmm", "property": "relaxed structure and formation energy", "method": {"name": "r²SCAN", "program": "our DFT code", "known_error": "On alloys and other crystals with few anions or none in our tests, it missed measured formation enthalpies by 0.05 eV per atom and volumes by 1.5% on average. Its competing phases and elements may have used one too. Put on one zero, their energies agreed within 0.13 meV per atom in nine of ten, but about one magnetic run in fifty ended in another state."}, "notes": ["A learned potential took the relaxation's first steps, and DFT finished it. No distortion of lower symmetry was looked for, except any that an order of spins or orbitals brings, so the crystal may be unstable against one.", "The values with spin–orbit coupling rest on a further run, with no atom moved. All the others leave it out. In our tests on six compounds, our DFT code and VASP differed by 0.01 eV per atom on average in the coupling's effect on the formation energy.", "The hull is built from a list of measured and predicted phases of these elements, in the same method. Most of those were relaxed by a learned potential and then loosely by DFT, which in a few left the potential's cell as it was.", "In our tests the cohesive energies of 22 transition metals missed by 0.4 eV per atom on average, and a compound carries its elements' errors in proportion.", "The states at the Fermi level are averaged over about 0.1 eV.", "The formation energy is relative to hcp Sc (ferromagnetic in r²SCAN, unlike the real metal; the moments lower that metal by about 40 meV per Sc atom), fcc Ir and diamond Si.", "Our list of phases has no other structure of this formula, so none was compared."], "structure": {"cell": {"a": 4.008, "c": 9.717}, "sites": [["Sc", "2a", 0, 0, 0], ["Ir", "4d", 0, 0.5, 0.25], ["Si", "4e", 0, 0, 0.3805]], "relaxed_in": "r²SCAN", "before_relaxation": {"source": "a calculated one, made by putting other elements into a structure from the Materials Project or the Crystallography Open Database and relaxing it with the learned potential PET-OMat", "space_group": "I4/mmm", "cell": {"a": 4.03, "c": 9.785}, "sites": [["Sc", "2a", 0, 0, 0], ["Ir", "4d", 0, 0.5, 0.25], ["Si", "4e", 0, 0, 0.381]]}}, "values": {"formation_energy_eV_per_atom": -1.058, "energy_above_hull_meV_per_atom": 0, "cohesive_energy_eV_per_atom": 6.58, "band_gap_eV": 0.0, "states_at_fermi_level_per_eV_per_atom": 0.38, "unenhanced_sommerfeld_coefficient_mJ_per_K2_per_mol_of_atoms": 0.89, "density_g_per_cm3": 10.33, "volume_Å3_per_atom": 15.61, "magnetic_order": "none", "formation_energy_with_spin_orbit_eV_per_atom": -1.037, "band_gap_with_spin_orbit_eV": 0.0, "states_at_fermi_level_with_spin_orbit_per_eV_per_atom": 0.38, "dimensions_of_bonding": 3, "is_polar": false, "nearest_neighbours_Å": {"Si–Si": 2.32, "Ir–Si": 2.37, "Sc–Si": 3.06}, "neighbours": {"Sc": "8 Si at 3.06 Å and 8 Ir at 3.15 Å", "Ir": "4 Si at 2.37 Å, 4 Ir at 2.83 Å and 4 Sc at 3.15 Å [distorted cuboctahedron]", "Si": "1 Si at 2.32 Å, 4 Ir at 2.37 Å and 4 Sc at 3.06 Å"}, "lowest_mixture_of_other_formulas": [{"formula": "Sc4Ir7Si6", "space_group": "Im-3m", "share_of_atoms": 0.756, "formation_energy_eV_per_atom": -1.129, "structure_is_from": "the Materials Project"}, {"formula": "Ir3Si5", "space_group": "P2_1/c", "share_of_atoms": 0.178, "formation_energy_eV_per_atom": -0.666, "structure_is_from": "the Materials Project"}, {"formula": "ScIrSi", "space_group": "Pnma", "share_of_atoms": 0.067, "formation_energy_eV_per_atom": -1.234, "structure_is_from": "the Materials Project"}], "energy_above_that_mixture_meV_per_atom": -4}, "notes_on_the_results": {"notes": ["The relaxed crystal is itself among the listed phases, one built by analogy with a form of YIr₂Si₂.", "No lower state came from starting with parallel or opposed spins."]}, "run_times": {"relaxation_and_ground_state": ["The learned potential PET-MAD, first guess at the structure, which DFT may not use (5 atoms): 9 s on 4 vCPUs (AMD EPYC).", "Our DFT code, r²SCAN single point, 11 runs: from 4 s (5 atoms, 392 k-points, light settings) to 16 s (10 atoms, 196 k-points, spin-polarised, light settings) on 4 vCPUs (AMD EPYC), summing to 89 s.", "Our DFT code, r²SCAN single point (10 atoms, 256 k-points, spin-polarised, light settings): 9 s on 16 vCPUs (AMD EPYC).", "Our DFT code, r²SCAN relaxation (5 atoms, 512 k-points, 5 steps): 12 s on 4 vCPUs (AMD EPYC).", "Our DFT code, r²SCAN single point with band energies (5 atoms, 576 k-points, bands at 284 k-points): 12 s on 4 vCPUs (AMD EPYC).", "Our DFT code, r²SCAN single point with density of states (5 atoms, 243 k-points, 1,944-point k-mesh for the density of states): 11 s on 4 vCPUs (AMD EPYC).", "Our DFT code, r²SCAN+SOC single point with density of states (5 atoms, 243 k-points, 1,944-point k-mesh for the density of states): 11 s on 16 vCPUs (AMD EPYC).", "Together these used 14 vCPU-minutes."]}}